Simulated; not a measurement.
{"formula": "BiAuO3", "space_group": "Pnma", "property": "point defect", "of": {"defect": "Au vacancy"}, "method": {"name": "r²SCAN+rVV10 supercell at one k-point, searched from several starting structures in PBEsol, corrected for its size, and set against HSE06's band edges", "program": "VASP 6.6.1, with our DFT code for the band edges and the permittivity, and pydefect 0.10.1 for the correction"}, "notes": ["Charges from +1 to −3 were calculated, in a supercell of 80 atoms whose images lie 11.2 Å apart. There, at one mean-value k-point, away from Γ, VASP relaxed 31 defect structures with PBEsol, and then, with r²SCAN+rVV10, the best at each charge that the defect held. A relaxation stops, often at its first step in the second functional, once it is predicted to gain under 4 meV more in the first or 8 meV in the second, and that gain is counted. One that runs out of steps may have up to 50 meV left. The size correction (after Kumagai and Oba) uses a static permittivity taken as 13 to 33 by axis. In our DFT code's perturbation theory with r²SCAN a polar vibration is too near zero in frequency to fix the permittivity, and that vibration is taken as real and very soft.", "At a charge of −1 or above, the vacancy's holes can bond the anions around it in many ways. So further starting structures brought those anions together, or moved one towards the empty site. The most promising new structures, if any, were also relaxed in r²SCAN+rVV10, and count where it finds them clearly lower. A still lower one isn't ruled out.", "Only the nearest neighbours are listed, so longer bonds may be left out.", "The remaining notes are on the crystal's structure and ground state.", "In our tests on compounds of Rh, Ir, Pd, Pt or Au with oxygen or a halogen, the gap in r²SCAN+rVV10 was typically 30 to 50% narrower than HSE06's, which may itself be too wide."], "caution": "Some of these results are doubtful; see the notes after them.", "structure": {"cell": {"a": 7.458, "b": 6.935, "c": 5.59}, "sites": [["Bi", "4c", 0.0915, 0.25, 0.4824], ["Au", "4a", 0, 0, 0], ["O", "4c", 0.4291, 0.25, 0.657], ["O", "8d", 0.1212, 0.5467, 0.6875]], "relaxed_in": "r²SCAN+rVV10", "starting_structure": "a calculated one from the Alexandria database"}, "values": {"host_band_gap_eV": 2.02, "stable_charges": null, "transition_levels": [{"charges": "-2/-3", "above_valence_band_eV": null, "below_conduction_band_eV": null}], "formation_energy_with_fermi_level_at_valence_band_top_eV": {"+1": 2.0, "-1": 3.2, "-2": null, "-3": 4.96}, "formation_energy_with_fermi_level_in_mid_gap_eV": 1.93, "growth_for_these_energies": {"chemical_potentials_from_elements_at_0_K_eV": {"Au": -0.43}, "in_equilibrium_with": ["the phases into which the crystal would decompose, in its place", "solid BiAu₃O₆ (structure by analogy)", "solid Bi₄Au₂O₉ from the Materials Project", "solid BiAu₂O₄ from our own calculations"]}}, "ground_state": {"method": "r²SCAN+rVV10", "program": "our DFT code", "energy_above_hull_meV_per_atom": 40, "magnetic_order": "none"}, "notes_on_the_results": {"notes": ["Aligned by the mean electrostatic potential, HSE06's valence-band top lies 0.55 eV below r²SCAN+rVV10's, and its conduction-band bottom 0.38 eV above r²SCAN+rVV10's, whose gap is 1.09 eV with the supercell's settings. These values leave out spin–orbit coupling, which widens the ground state's gap by 0.04 eV. Unless it is said below, a deep level stays put while those edges move, so its depth changes by that edge's shift.", "The level (−2/−3) isn't settled: at a charge of −2, the search for a trapped hole found only one that has at most a quarter of its orbital on any one atom, and whose depth this method can't give. Such a carrier can still be a small polaron that one atom shares with its neighbours. By r²SCAN or r²SCAN+rVV10, with the self-interaction taken out, most that we examined had over two thirds of their orbital on seven atoms. Whatever that state's energy, the charges −1 and −3 cross 0.88 eV above the valence-band top and 1.14 eV below the conduction-band bottom.", "At a charge of −3, its 4 nearest O (at first 2.00 Å away) move about 0.2 Å outwards. At a charge of −1, one O atom nearby moves 1.4 Å, and then has 1 O at 1.47 Å. At a charge of +1, one O atom nearby moves 1.3 Å, and then has 1 O at 1.48 Å, while one other O atom moves 1.3 Å, and 4 atoms have between them formed 2 O–O bonds of 1.47 Å.", "By these energies the crystal can't form from O₂ at 1000 K and 1 bar (−1.10 eV for O), so, of the growths that its competing phases allow, the one that needs the least of that gas is taken, whether or not it is the best. These energies put the crystal 38 meV per atom above its competing phases of other formulas, so it is taken as level with them, which narrows the chemical potentials' range or fixes them.", "The following capture's numbers are only for information, and aren't settled, since the energy of one of its two charges isn't. At a charge of +1 the defect can capture an electron from the conduction-band bottom, which frees 1.20 eV. Its luminescence isn't settled, since with the atoms held the charge of 0 didn't stay on the defect, so these numbers are only for information. The atoms then rearrange, by 18.9 amu^½ Å in mass-weighted distance, and give 1.61 eV to phonons, which is more than that, so it gives off no light. Of that relaxation, 0.09 eV is the correction for the cell's size, mostly for the ions' polarisation beyond it. The motion and its forces are only those within the cell. An atom moves by 1.5 Å or more, so that distance is too long if a like site lies nearer. By the forces that set off that motion, the phonons' mean energy is 11 meV, and so the Huang–Rhys factor is 148. The two states' parabolas cross 0.03 eV up, which is the classical barrier to capture without light. Any error in HSE06's gap passes into these energies. This capture is at the level (+1/0), 0.82 eV above the valence-band top and 1.20 eV below the conduction-band bottom. That isn't among the levels above, since the state at a charge of 0 misses being stable by 0.22 eV where it comes nearest. In that state, with one unpaired electron and 62% of the atoms' spin on five O and one Bi, one O atom nearby moves 1.4 Å, and then has 1 O at 1.46 Å.", "These further numbers aren't settled. A state at a charge of −2 isn't counted, since a carrier might trap itself more deeply. If it is counted, then by r²SCAN+rVV10's own states, at +1, 0, −1, −2 and −3, the metastable (−2/−3) lies 0.51 eV above the valence-band top. A carrier in a wide orbital is counted from its band edge there, and moves with it from r²SCAN to HSE06. The energy of a hole in a wide orbital depends on the cell. At its one k-point, the perfect crystal's highest filled level lies 0.02 eV below the valence-band top. At a charge of −2 the search for a trapped hole found one that is bound by 0.94 eV, but only 21% of it lies on its leading atom. The distortion that traps the hole costs 0.45 eV, so that its light would peak at 0.63 eV.", "Whether a charge more positive than −2 is stable isn't known, since that turns on an energy that this method can't give.", "These numbers aren't settled, and are only for information. The charges that came out stable are +1, −1 and −3. With the Fermi level at the valence-band top, the formation energy came out at 2.82 eV at a charge of 0 and 4.71 eV or less at −2. A bound isn't a run's energy, but that of the next charge with a weakly bound carrier added. Counted from the valence-band top, the runs put the level (+1/−1) at 0.60 eV and the level (−1/−3) at 0.88 eV.", "With the Fermi level less than 0.37 eV below the conduction-band bottom its energy is below zero, so it would form until it had pushed the Fermi level back.", "The remaining notes are on the crystal's structure and ground state.", "Another structure of this formula, one built by analogy with a form of LaAuO₃, in space group Pbcm, lies 34 meV per atom below the crystal."], "on_the_method": {"known_error": "This sort of defect wasn't checked systematically, but donors' levels deeper than 0.1 eV were 0.4 eV from measured ones on average, and anion vacancies' 0.6 eV; formation energies were 0.5 eV off for Schottky and Frenkel pairs, nearly all in halides, and a like calculation of neutral oxygen vacancies was 0.8 eV off."}}, "run_times": {"this_property": ["Our DFT code, r²SCAN single point, 2 runs (20 atoms): 10 s (36 k-points) and 22 s (144 k-points) on 4 vCPUs.", "Our DFT code, r²SCAN single point with band energies, 5 runs (20 atoms): from 21 s (36 k-points, bands at 73 k-points) to 46 s (36 k-points, bands at 47 k-points) on 4 vCPUs (Intel Xeon), summing to 2.5 min.", "Our DFT code, HSE06 single point with band energies (20 atoms, 54 k-points, bands at 4 k-points): 89 s on 16 vCPUs (AMD EPYC).", "Our DFT code, r²SCAN DFPT Γ-point phonons, permittivity and Born charges with their ground state (20 atoms, 72 k-points, further k-points of its own for the field's response): 7 s on one H100 GPU.", "pydefect, finite-size charge corrections, 39 runs: 1 to 5 s each on 4 vCPUs, summing to 89 s.", "Its runs, timed or not, include those on the perfect crystal, and any on an element, but not those behind its hull of competing phases."]}}